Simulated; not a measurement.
{"formula": "CaPt4Bi12", "space_group": "Im-3", "property": "optical response and colour of a metal", "method": {"name": "r²SCAN+rVV10", "program": "dft", "known_error": "In our tests on 21 metals, its reflectance near 633 nm missed the measured one by 4 percentage points in the median, but by 19 to 28 in copper, TiN and AuAl₂, and in an earlier test by 38 in VN."}, "notes": ["The spectrum is that of independent particles, without local fields or spin–orbit coupling. The free electrons' damping isn't calculated, but taken as 0.1 eV. The transitions between bands are smeared by 0.1 eV, and their lifetimes, which would smooth peaks and dips, are left out.", "A reflectance is a flat surface's at normal incidence, and the colour is that of its mirror reflection in daylight. They and ε are means over polarisations. The film is free-standing and has that mean ε, and the sunlight is AM1.5G. The sphere is far smaller than the wavelength, and a value for a range is a mean over photon energy.", "The lowest plasmon is taken as the first energy at which ε₁ rises through zero with an ε₂ under 2, or under 5 if that zero is sharp. The strongest peak of energy loss can lie far higher. Over 8 eV ε₁ often grazes zero, so the plasmon can be many eV wide, and another zero could have counted. Its energy hasn't been tested against measurement."], "structure": {"cell": {"a": 9.913}, "sites": [["Ca", "2a", 0, 0, 0], ["Pt", "8c", 0.25, 0.25, 0.25], ["Bi", "24g", 0, 0.1576, 0.3361]], "relaxed_in": "r²SCAN+rVV10", "starting_structure": "a calculated one from the Alexandria database"}, "values": {"unscreened_plasma_energy_of_free_electrons_eV": 3.57, "lowest_plasmon_eV": 13.18, "interband_onset_eV": null, "reflectance_percent": {"450 nm": 59, "550 nm": 61, "633 nm": 63, "650 nm": 63}, "permittivity_at_633_nm": {"ε1": -7.3, "ε2": 25}, "interband_ε2": {"0.5 eV": 106, "0.75 eV": 53, "1 eV": 31, "1.25 eV": 38, "1.5 eV": 36, "2 eV": 24, "3 eV": 13, "5 eV": 6.1}, "plasmonic_quality_−ε1/ε2_at_633_nm": 0.29, "colour_CIELAB": {"L*": 82, "a*": 0, "b*": 3, "C*": 3}, "sunlight_absorbed_by_an_opaque_piece_percent": 36, "daylight_through_a_10_nm_film_percent": 20, "absorption_of_a_small_sphere_in_water_um2_per_um3": {"400 to 700 nm": 15, "700 to 1350 nm": 4.2}, "mean_interband_ε2_from_800_to_2500_nm": 47}, "ground_state": {"method": "r²SCAN+rVV10", "program": "dft", "energy_above_hull_meV_per_atom": 61, "magnetic_order": "none"}, "notes_on_the_results": {"notes": ["The mean ε₁ first rises through zero at 1.14 eV, but with an ε₂ of 33 that is too damped to count as a plasmon. The lowest zero that is sharp, or has little loss, is the plasmon at 13.18 eV.", "The mean ε₂ of the transitions between bands is already over 1 at 0.3 eV, the lowest energy that is looked at, so no onset is given. A clear window, in which it stays under 1 just above the plasmon, is looked for only where the plasmon lies under 5 eV.", "The absorption of a small sphere of it in water has no strong, clear peak between 0.5 and 5 eV, but rises to 85 μm² per μm³ by 5 eV. The sphere's plasmon needs ε₁ near −3.5 and a small ε₂."]}, "run_times": {"this_property": ["r²SCAN+rVV10 single point with independent-particle optics (17 atoms, 5×5×5 k-mesh, 290 bands, k·p interpolation between the k-points): 3.4 min on 4 vCPUs (Intel Xeon)."]}}